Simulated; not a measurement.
{"formula": "BaTiO3", "space_group": "P4mm", "property": "point defect", "of": {"defect": "Co on Ti's site"}, "method": {"name": "HSE06 supercell at one k-point, with the atoms relaxed from where r²SCAN left them after a search in PBEsol, and corrected for its size", "program": "VASP 6.6.1, with our DFT code for the band gap and the permittivities, and pydefect 0.10.1 for the correction", "known_error": "Twelve levels of V to Ni in five semiconductors, none an oxide or halide, lay 0.2 eV too near the valence band on average and up to 0.75; those tests had no relaxation in the hybrid. This method failed a later check on 3d metals on a host atom's site, though it would have passed without the cases in Ge. It missed 10 of 29 measured levels, and we allowed at most a fifth. With each missed one put at a band edge, it was off by 22% of the gap on average, and a guess of mid-gap by 22%. That leaves out 16 more, which it hadn't settled or hadn't been run for. Of the 14 in hosts other than Ge it missed 1, and was off by 9%, against that guess's 22%."}, "notes": ["Charges from +3 to −3 were calculated, in a supercell of 60 atoms whose images lie 9.8 Å apart. There, at one mean-value k-point, away from Γ, VASP relaxed 42 defect structures with PBEsol, and then, with r²SCAN, the best at each charge that the defect held. A relaxation stops, often at its first step in the second functional, once it is predicted to gain under 4 meV more in the first or 8 meV in the second, and that gain is counted. One that runs out of steps may have up to 50 meV left. The size correction (after Kumagai and Oba) uses a static permittivity taken as 21 to over 200 by axis. In our DFT code's perturbation theory with r²SCAN a polar vibration is imaginary, at 129i cm⁻¹, so the crystal has no static permittivity of its own, and that vibration is taken as real and very soft.", "The remaining notes are on the crystal's structure and ground state.", "The gap in r²SCAN is typically 20 to 30% too narrow, by our tests."], "caution": "Some of these results are doubtful; see the notes after them.", "values": {"stable_charges": null, "transition_levels": null}, "structure": {"cell": {"a": 3.972, "c": 4.113}, "sites": [["Ba", "1a", 0, 0, 0], ["Ti", "1b", 0.5, 0.5, 0.4819], ["O", "1b", 0.5, 0.5, 0.0391], ["O", "2c", 0.5, 0, 0.5222]], "relaxed_in": "r²SCAN", "starting_structure": "a measured one from the Crystallography Open Database"}, "ground_state": {"method": "r²SCAN", "program": "our DFT code", "energy_above_hull_meV_per_atom": 0, "magnetic_order": "none"}, "notes_on_the_results": {"notes": ["By its imaginary polar vibration the perfect crystal would distort at 0 K, and these numbers are for the undistorted form.", "VASP then relaxed the perfect cell and seven of the defect's structures in HSE06, on the same lattice. The perfect cell's atoms moved by up to 0.02 Å, which gained 0.09 eV, and the defect's structures were given the same moves beforehand. The valence-band top is the perfect cell's highest level, moved by r²SCAN's step from its k-point to the true top. The gap of 3.35 eV is HSE06's by our DFT code on r²SCAN's structure, plus the 0.04 eV by which relaxing widened it at the cell's k-point.", "With r²SCAN, VASP also ran the states that are stable or nearly so in a larger supercell, of 130 atoms whose images lie 12.6 Å apart, but at a charge of +2, a carrier that was held in the first cell didn't stay localised there. So they all keep the first cell's energies, of which that state's is less sure than usual.", "Its levels in HSE06 aren't settled, since not every run finished soundly.", "Counting from the valence-band top, the study from r²SCAN's energies, in HSE06's gap of 3.31 eV on r²SCAN's structure, has (+2/+1) at 0.64 eV; (+1/0) at 0.95 eV; (0/−1) at 1.01 eV; (−1/−2) at 1.60 eV; (−2/−3) at 3.05 eV.", "These further numbers aren't settled. By HSE06's own states, at 0, −1, −2 and −3, (0/−1) lies 0.37 eV above the valence-band top, (−1/−2) lies 1.08 eV above the valence-band top and (−2/−3) lies 0.08 eV below the conduction-band bottom.", "Another form of this crystal is 2 meV per atom lower, so this one may be unstable to a distortion that this supercell can't hold.", "This defect has settled charges or levels only in r²SCAN, so no other functional confirms them."]}, "run_times": {"this_property": ["Our DFT code, r²SCAN single point (5 atoms, 128 k-points): 5 s on 4 vCPUs (AMD EPYC).", "Our DFT code, HSE06 single point (5 atoms, 128 k-points): 11 s on 16 vCPUs (AMD EPYC).", "Our DFT code, r²SCAN single point with band energies (5 atoms, 250 k-points, bands at 4 k-points): 5 s on 4 vCPUs (AMD EPYC).", "Our DFT code, r²SCAN DFPT Γ-point phonons, permittivity and Born charges with their ground state (5 atoms, 250 k-points, further k-points of its own for the field's response): 31 s on 4 vCPUs (Intel Xeon).", "pydefect, finite-size charge corrections, 55 runs: 2 to 5 s each on 4 vCPUs, summing to 2.2 min.", "Its runs, timed or not, include those on the perfect crystal, and the semilocal search for the defect's structures."]}}